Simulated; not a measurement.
{"formula": "C13H13BrO3", "space_group": "Cc", "property": "spin–orbit splittings at the band edges", "method": {"name": "r²SCAN with spin–orbit coupling", "program": "dft", "known_error": "In our tests on 11 semiconductors with no atom heavier than tellurium, r²SCAN's split-off energies were typically 5% under the measured ones (in Carrier and Wei, arXiv:cond-mat/0403409), while its gaps are usually too narrow, and its spin splittings have had only one test against measurement (Sakano et al., arXiv:1205.3005)."}, "notes": ["The bands, and so the gap, were made self-consistent with spin–orbit coupling, with no atom moved.", "Coordinates of k are in the reciprocal axes of the conventional cell.", "The remaining notes are on the crystal's structure and ground state.", "In a crystal of molecules, the gap in r²SCAN+rVV10 was typically 35 to 45% narrower than by G₀W₀ in our tests."], "structure": {"cell": {"a": 7.133, "b": 15.43, "c": 10.409, "beta": 102.6}, "sites": [["C", "4a", 0, 0.0305, 0], ["C", "4a", -0.0021, 0.3865, 0.9258], ["C", "4a", 0.0236, 0.1834, 0.2649], ["C", "4a", 0.0495, 0.3139, 0.8623], ["C", "4a", 0.1159, 0.4118, 0.0439], ["C", "4a", 0.1802, 0.1054, 0.8728], ["C", "4a", 0.2164, 0.2675, 0.9149], ["C", "4a", 0.2685, 0.1889, 0.8478], ["C", "4a", 0.2813, 0.3663, 0.1003], ["C", "4a", 0.3197, 0.1918, 0.7119], ["C", "4a", 0.331, 0.2945, 0.0344], ["C", "4a", 0.3617, 0.2787, 0.6578], ["C", "4a", 0.4766, 0.1761, 0.8277], ["H", "4a", 0.0447, 0.3861, 0.3538], ["H", "4a", 0.1069, 0.0209, 0.5221], ["H", "4a", 0.141, 0.1571, 0.2249], ["H", "4a", 0.2379, 0.3222, 0.6365], ["H", "4a", 0.2628, 0.1395, 0.6455], ["H", "4a", 0.3709, 0.3875, 0.1926], ["H", "4a", 0.3694, 0.0769, 0.3839], ["H", "4a", 0.408, 0.268, 0.5659], ["H", "4a", 0.3864, 0.4881, 0.4161], ["H", "4a", 0.441, 0.4562, 0.5857], ["H", "4a", 0.4621, 0.2594, 0.0749], ["H", "4a", 0.456, 0.2076, 0.2713], ["H", "4a", 0.4718, 0.3671, 0.822], ["O", "4a", 0.0884, 0.1101, 0.972], ["O", "4a", 0.1009, 0.2538, 0.3526], ["O", "4a", 0.1892, 0.0392, 0.8108], ["Br", "4a", 0.0505, 0.4882, 0.6323]], "relaxed_in": "r²SCAN+rVV10", "starting_structure": "a measured one from the Crystallography Open Database"}, "values": {"r²SCAN_gap_without_the_coupling_eV": 4.04, "r²SCAN_gap_with_the_coupling_eV": 4.04, "valence_top_at": "near k = (0.44, 0.02, 0.29)", "conduction_bottom_at": "Γ", "valence_spin_splitting_meV": 0, "conduction_spin_splitting_meV": 0, "conduction_spin_splitting_coefficient_α_eV_Å": "under 0.05"}, "ground_state": {"method": "r²SCAN+rVV10", "program": "dft", "energy_above_hull_meV_per_atom": 243, "magnetic_order": "none"}, "notes_on_the_results": {"notes": ["Without the coupling, neither edge is a threefold level that lies clear of the other bands, so no split-off energy is given.", "Spins at the valence edge: the band's two branches lie within 1 meV of each other. The edge is a valley away from the k-points at which time reversal makes them meet, so it has no linear coefficient.", "Spins at the conduction edge: the band's two branches lie within 1 meV of each other. Near Γ they have no splitting that is linear in k, or one with a coefficient under 0.05 eV Å. The fit gives about 0.009, which is too small to be resolved here."]}, "run_times": {"this_property": ["r²SCAN single point, 2 runs (60 atoms): 26 s (24 k-points) and 34 s (80 k-points) on 16 vCPUs (Intel Xeon).", "r²SCAN single point with band energies, 2 runs (60 atoms, 24 k-points): 27 s (bands at 46 k-points) and 32 s (bands at 23 k-points) on 16 vCPUs (Intel Xeon).", "r²SCAN+SOC single point with band energies (60 atoms, 24 k-points, with a search for the band edges over many further k-points): 3.5 min on 16 vCPUs (Intel Xeon).", "Together these used 87 vCPU-minutes."]}}